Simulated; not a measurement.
{"material": "amorphous Si₀.₆Ta₀.₄O₁.₈₉N₀.₂₁ on 4H-SiC", "family": "amorphous insulators on GaN and silicon carbide", "design": {"channel": "4H-SiC", "host": "Si", "guest": "Ta", "share": 0.4, "nitrogen": 0.1}, "what": "one periodic stack of amorphous Si₀.₆Ta₀.₄O₁.₈₉N₀.₂₁ and 4H-SiC(0001), with two interfaces", "formula": "Ta14C120H24N8O77Si141", "method": "Quenched from the melt with the learned potential PET-MAD, and partly relaxed in r²SCAN with the channel's inner planes held. The barriers use this stack's line-up, HSE06 edges for the channel, and dielectric-dependent PBE0 edges for the vibrating glass. The channel is two mirrored halves, whose backs are capped with hydrogen and face each other across a gap.", "check_against_measurements": {"summary": "Barriers for holes were compared with 18 photoemission values from three groups, mostly of simple oxides on GaN. A change of insulator within one group's values was 0.63 eV off, against 1.03 eV for predicting no change, but among the metal oxides alone it was hardly better than predicting no change. Barriers for electrons failed the same check (1.6 eV off, no better than no change), and oxynitrides, the interface's own dipole and the other properties are unchecked.", "properties": {"barrier for holes": {"bar": "missed, with an error in a change of 0.63 eV, where 0.5 was allowed and predicting no change gives 1.03", "least_change_taken_as_resolved": "0.65 eV"}}, "failed": {"barrier for electrons": "an error in a change of 1.63 eV, against a bar of 0.50 and 1.60 for predicting no change"}}, "known_limit": "Against 12 measured cases on GaN and SiC, ten of this method's conduction edges were within about 0.8 eV, as often high as low. MgO's was about 3 eV too low, and that of an oxide of Al and Ti 1.5 eV too high. So a change in the barrier for electrons between insulators was no better than predicting none.", "caveats": ["By our own rule, a cell is partly crystallised if its cations' strongest Bragg peak is over half a perfect crystal's. Glassy ones have 0.15 to 0.4 of it, and some lie between.", "The hybrid's gaps of these glasses can miss those of real films by about 2 eV either way. Silica's is 9.9 eV against a measured 8.9 (Afanas'ev and Stesmans, 2000), and MgO's barriers on GaN are 2.3 eV for holes and 0.1 for electrons, against a measured 1.2 and 2.8 (Supardan and colleagues, 2019)."], "against_photoemission": "This very pair wasn't compared. In the check's SiO₂ on 4H-SiC, the insulator's conduction edge over the channel's valence edge is 0.13 eV above one group's measured value, and the barrier for holes is 0.88 eV above one group's measured value. Nitrogen moves the valence edge, and this design may miss by another amount.", "quench_ps": 13.8, "partly_crystallised": false, "strongest_bragg_peak_of_the_cations": 0.239, "barriers_ev": {"electrons": 0.88, "holes": 2.281}, "r2scan_gap_at_one_k_point_ev": 1.25, "largest_force_left_ev_angstrom": 0.062, "structure_from_learned_potential": {"lattice_angstrom": [[9.228, 5.328, 0.0], [-9.228, 5.328, 0.0], [0.0, 0.0, 46.53]], "sites_fractional": [["Si", 0.0046, 0.5108, 0.5908], ["Si", 0.1666, 0.8374, 0.5885], ["Si", 0.9967, 0.0002, 0.5897], ["Si", 0.1757, 0.3405, 0.5929], ["Si", 0.3303, 0.6729, 0.588], ["Si", 0.3365, 0.1689, 0.5886], ["Si", 0.5031, 0.5029, 0.5862], ["Si", 0.6662, 0.8344, 0.5895], ["Si", 0.4993, 0.994, 0.5898], ["Si", 0.6625, 0.334, 0.5897], ["Si", 0.8338, 0.6707, 0.5894], ["Si", 0.8304, 0.1708, 0.5897], ["C", 0.1659, 0.671, 0.5742], ["C", 0.3353, 0.0018, 0.5758], ["C", 0.1664, 0.169, 0.5776], ["C", 0.3338, 0.5045, 0.5761], ["C", 0.5011, 0.8319, 0.5745], ["C", 0.5, 0.3342, 0.5735], ["C", 0.6693, 0.6708, 0.5747], ["C", 0.8322, 0.0036, 0.5759], ["C", 0.6636, 0.1678, 0.576], ["C", 0.8324, 0.5012, 0.5771], ["C", 0.9996, 0.8361, 0.5751], ["C", 0.0045, 0.3388, 0.5785], ["Si", 0.1663, 0.6673, 0.5345], ["Si", 0.334, 0.0004, 0.5352], ["Si", 0.1662, 0.1673, 0.5358], ["Si", 0.3326, 0.5004, 0.5352], ["Si", 0.5004, 0.8329, 0.5347], ["Si", 0.5002, 0.3329, 0.5341], ["Si", 0.6674, 0.6678, 0.5346], ["Si", 0.8328, 0.0006, 0.5353], ["Si", 0.6657, 0.1667, 0.5353], ["Si", 0.8331, 0.5002, 0.5357], ["Si", 0.9998, 0.8337, 0.5349], ["Si", 0.0015, 0.3346, 0.5363], ["C", 0.1667, 0.5, 0.5214], ["C", 0.3333, 0.8333, 0.5214], ["C", 0.1667, 1.0, 0.5214], ["C", 0.3333, 0.3333, 0.5214], ["C", 0.5, 0.6667, 0.5214], ["C", 0.5, 0.1667, 0.5214], ["C", 0.6667, 0.5, 0.5214], ["C", 0.8333, 0.8333, 0.5214], ["C", 0.6667, 1.0, 0.5214], ["C", 0.8333, 0.3333, 0.5214], ["C", 0.0, 0.6667, 0.5214], ["C", 0.0, 0.1667, 0.5214], ["Si", 0.1667, 0.5, 0.4807], ["Si", 0.3333, 0.8333, 0.4807], ["Si", 0.1667, 1.0, 0.4807], ["Si", 0.3333, 0.3333, 0.4807], ["Si", 0.5, 0.6667, 0.4807], ["Si", 0.5, 0.1667, 0.4807], ["Si", 0.6667, 0.5, 0.4807], ["Si", 0.8333, 0.8333, 0.4807], ["Si", 0.6667, 1.0, 0.4807], ["Si", 0.8333, 0.3333, 0.4807], ["Si", 0.0, 0.6667, 0.4807], ["Si", 0.0, 0.1667, 0.4807], ["C", 0.1667, 0.6667, 0.4672], ["C", 0.3333, 0.0, 0.4672], ["C", 0.1667, 0.1667, 0.4672], ["C", 0.3333, 0.5, 0.4672], ["C", 0.5, 0.8333, 0.4672], ["C", 0.5, 0.3333, 0.4672], ["C", 0.6667, 0.6667, 0.4672], ["C", 0.8333, 0.0, 0.4672], ["C", 0.6667, 0.1667, 0.4672], ["C", 0.8333, 0.5, 0.4672], ["C", 0.0, 0.8333, 0.4672], ["C", 0.0, 0.3333, 0.4672], ["Si", 0.1667, 0.6667, 0.4266], ["Si", 0.3333, 0.0, 0.4266], ["Si", 0.1667, 0.1667, 0.4266], ["Si", 0.3333, 0.5, 0.4266], ["Si", 0.5, 0.8333, 0.4266], ["Si", 0.5, 0.3333, 0.4266], ["Si", 0.6667, 0.6667, 0.4266], ["Si", 0.8333, 0.0, 0.4266], ["Si", 0.6667, 0.1667, 0.4266], ["Si", 0.8333, 0.5, 0.4266], ["Si", 0.0, 0.8333, 0.4266], ["Si", 0.0, 0.3333, 0.4266], ["C", 1.0, 0.5, 0.4132], ["C", 0.1667, 0.8333, 0.4132], ["C", 0.0, 0.0, 0.4132], ["C", 0.1667, 0.3333, 0.4132], ["C", 0.3333, 0.6667, 0.4132], ["C", 0.3333, 0.1667, 0.4132], ["C", 0.5, 0.5, 0.4132], ["C", 0.6667, 0.8333, 0.4132], ["C", 0.5, 1.0, 0.4132], ["C", 0.6667, 0.3333, 0.4132], ["C", 0.8333, 0.6667, 0.4132], ["C", 0.8333, 0.1667, 0.4132], ["Si", 1.0, 0.5, 0.3725], ["Si", 0.1667, 0.8333, 0.3725], ["Si", 0.0, 0.0, 0.3725], ["Si", 0.1667, 0.3333, 0.3725], ["Si", 0.3333, 0.6667, 0.3725], ["Si", 0.3333, 0.1667, 0.3725], ["Si", 0.5, 0.5, 0.3725], ["Si", 0.6667, 0.8333, 0.3725], ["Si", 0.5, 1.0, 0.3725], ["Si", 0.6667, 0.3333, 0.3725], ["Si", 0.8333, 0.6667, 0.3725], ["Si", 0.8333, 0.1667, 0.3725], ["C", 0.1667, 0.6667, 0.359], ["C", 0.3333, 0.0, 0.359], ["C", 0.1667, 0.1667, 0.359], ["C", 0.3333, 0.5, 0.359], ["C", 0.5, 0.8333, 0.359], ["C", 0.5, 0.3333, 0.359], ["C", 0.6667, 0.6667, 0.359], ["C", 0.8333, 0.0, 0.359], ["C", 0.6667, 0.1667, 0.359], ["C", 0.8333, 0.5, 0.359], ["C", 0.0, 0.8333, 0.359], ["C", 0.0, 0.3333, 0.359], ["H", 0.1667, 0.6667, 0.336], ["H", 0.3333, 0.0, 0.336], ["H", 0.1667, 0.1667, 0.336], ["H", 0.3333, 0.5, 0.336], ["H", 0.5, 0.8333, 0.336], ["H", 0.5, 0.3333, 0.336], ["H", 0.6667, 0.6667, 0.336], ["H", 0.8333, 0.0, 0.336], ["H", 0.6667, 0.1667, 0.336], ["H", 0.8333, 0.5, 0.336], ["H", 0.0, 0.8333, 0.336], ["H", 0.0, 0.3333, 0.336], ["Si", 0.9998, 0.4991, 0.001], ["Si", 0.1654, 0.8336, 0.9998], ["Si", 0.9936, 0.0033, 0.9988], ["Si", 0.1722, 0.3367, 0.9998], ["Si", 0.3375, 0.666, 0.9996], ["Si", 0.3312, 0.1661, 0.0021], ["Si", 0.5004, 0.4988, 0.0029], ["Si", 0.6637, 0.8331, 0.0], ["Si", 0.5061, 0.0034, 0.9994], ["Si", 0.6582, 0.3286, 0.9981], ["Si", 0.8316, 0.666, 0.0026], ["Si", 0.8322, 0.1752, 0.0021], ["C", 0.1681, 0.6676, 0.0126], ["C", 0.3331, 0.9979, 0.0124], ["C", 0.1625, 0.1654, 0.0132], ["C", 0.3347, 0.5009, 0.0145], ["C", 0.4994, 0.834, 0.0135], ["C", 0.4985, 0.3322, 0.0152], ["C", 0.6669, 0.6682, 0.0142], ["C", 0.8294, 0.0021, 0.013], ["C", 0.664, 0.1695, 0.0148], ["C", 0.8303, 0.4966, 0.0131], ["C", 0.9995, 0.8369, 0.0129], ["C", 0.0058, 0.3372, 0.0139], ["Si", 0.1673, 0.667, 0.0539], ["Si", 0.3336, 0.9993, 0.0538], ["Si", 0.1654, 0.1665, 0.054], ["Si", 0.3332, 0.5, 0.0546], ["Si", 0.5001, 0.8337, 0.054], ["Si", 0.5003, 0.333, 0.0548], ["Si", 0.6666, 0.6671, 0.0547], ["Si", 0.8324, 0.0002, 0.0539], ["Si", 0.6657, 0.1674, 0.0545], ["Si", 0.8321, 0.4983, 0.054], ["Si", 0.0004, 0.8347, 0.0541], ["Si", 0.0015, 0.3344, 0.0544], ["C", 0.1667, 0.5, 0.0675], ["C", 0.3333, 0.8333, 0.0675], ["C", 0.1667, 1.0, 0.0675], ["C", 0.3333, 0.3333, 0.0675], ["C", 0.5, 0.6667, 0.0675], ["C", 0.5, 0.1667, 0.0675], ["C", 0.6667, 0.5, 0.0675], ["C", 0.8333, 0.8333, 0.0675], ["C", 0.6667, 1.0, 0.0675], ["C", 0.8333, 0.3333, 0.0675], ["C", 0.0, 0.6667, 0.0675], ["C", 0.0, 0.1667, 0.0675], ["Si", 0.1667, 0.5, 0.1082], ["Si", 0.3333, 0.8333, 0.1082], ["Si", 0.1667, 1.0, 0.1082], ["Si", 0.3333, 0.3333, 0.1082], ["Si", 0.5, 0.6667, 0.1082], ["Si", 0.5, 0.1667, 0.1082], ["Si", 0.6667, 0.5, 0.1082], ["Si", 0.8333, 0.8333, 0.1082], ["Si", 0.6667, 1.0, 0.1082], ["Si", 0.8333, 0.3333, 0.1082], ["Si", 0.0, 0.6667, 0.1082], ["Si", 0.0, 0.1667, 0.1082], ["C", 0.1667, 0.6667, 0.1218], ["C", 0.3333, 0.0, 0.1218], ["C", 0.1667, 0.1667, 0.1218], ["C", 0.3333, 0.5, 0.1218], ["C", 0.5, 0.8333, 0.1218], ["C", 0.5, 0.3333, 0.1218], ["C", 0.6667, 0.6667, 0.1218], ["C", 0.8333, 0.0, 0.1218], ["C", 0.6667, 0.1667, 0.1218], ["C", 0.8333, 0.5, 0.1218], ["C", 0.0, 0.8333, 0.1218], ["C", 0.0, 0.3333, 0.1218], ["Si", 0.1667, 0.6667, 0.1623], ["Si", 0.3333, 0.0, 0.1623], ["Si", 0.1667, 0.1667, 0.1623], ["Si", 0.3333, 0.5, 0.1623], ["Si", 0.5, 0.8333, 0.1623], ["Si", 0.5, 0.3333, 0.1623], ["Si", 0.6667, 0.6667, 0.1623], ["Si", 0.8333, 0.0, 0.1623], ["Si", 0.6667, 0.1667, 0.1623], ["Si", 0.8333, 0.5, 0.1623], ["Si", 0.0, 0.8333, 0.1623], ["Si", 0.0, 0.3333, 0.1623], ["C", 1.0, 0.5, 0.1758], ["C", 0.1667, 0.8333, 0.1758], ["C", 0.0, 0.0, 0.1758], ["C", 0.1667, 0.3333, 0.1758], ["C", 0.3333, 0.6667, 0.1758], ["C", 0.3333, 0.1667, 0.1758], ["C", 0.5, 0.5, 0.1758], ["C", 0.6667, 0.8333, 0.1758], ["C", 0.5, 1.0, 0.1758], ["C", 0.6667, 0.3333, 0.1758], ["C", 0.8333, 0.6667, 0.1758], ["C", 0.8333, 0.1667, 0.1758], ["Si", 1.0, 0.5, 0.2165], ["Si", 0.1667, 0.8333, 0.2165], ["Si", 0.0, 0.0, 0.2165], ["Si", 0.1667, 0.3333, 0.2165], ["Si", 0.3333, 0.6667, 0.2165], ["Si", 0.3333, 0.1667, 0.2165], ["Si", 0.5, 0.5, 0.2165], ["Si", 0.6667, 0.8333, 0.2165], ["Si", 0.5, 1.0, 0.2165], ["Si", 0.6667, 0.3333, 0.2165], ["Si", 0.8333, 0.6667, 0.2165], ["Si", 0.8333, 0.1667, 0.2165], ["C", 0.1667, 0.6667, 0.23], ["C", 0.3333, 0.0, 0.23], ["C", 0.1667, 0.1667, 0.23], ["C", 0.3333, 0.5, 0.23], ["C", 0.5, 0.8333, 0.23], ["C", 0.5, 0.3333, 0.23], ["C", 0.6667, 0.6667, 0.23], ["C", 0.8333, 0.0, 0.23], ["C", 0.6667, 0.1667, 0.23], ["C", 0.8333, 0.5, 0.23], ["C", 0.0, 0.8333, 0.23], ["C", 0.0, 0.3333, 0.23], ["H", 0.1667, 0.6667, 0.253], ["H", 0.3333, 0.0, 0.253], ["H", 0.1667, 0.1667, 0.253], ["H", 0.3333, 0.5, 0.253], ["H", 0.5, 0.8333, 0.253], ["H", 0.5, 0.3333, 0.253], ["H", 0.6667, 0.6667, 0.253], ["H", 0.8333, 0.0, 0.253], ["H", 0.6667, 0.1667, 0.253], ["H", 0.8333, 0.5, 0.253], ["H", 0.0, 0.8333, 0.253], ["H", 0.0, 0.3333, 0.253], ["O", 0.8214, 0.7409, 0.8683], ["Si", 0.4949, 0.341, 0.6364], ["O", 0.7031, 0.0751, 0.722], ["Si", 0.2263, 0.899, 0.7946], ["O", 0.8218, 0.2875, 0.8016], ["O", 0.1854, 0.3201, 0.6839], ["O", 0.7398, 0.2188, 0.8638], ["O", 0.5839, 0.7444, 0.8222], ["O", 0.434, 0.0755, 0.718], ["O", 0.3813, 0.3354, 0.9251], ["O", 0.3194, 0.6913, 0.623], ["O", 0.1415, 0.8165, 0.9635], ["O", 0.831, 0.4757, 0.8387], ["O", 0.3374, 0.183, 0.9674], ["Ta", 0.884, 0.7041, 0.6999], ["O", 0.9752, 0.0069, 0.9636], ["O", 0.2475, 0.0103, 0.8201], ["Ta", 0.4991, 0.803, 0.6498], ["N", 0.6722, 0.8256, 0.6275], ["Si", 0.8235, 0.0393, 0.7353], ["O", 0.4877, 0.7975, 0.9129], ["O", 0.9813, 0.0984, 0.7195], ["O", 0.9188, 0.9221, 0.9094], ["O", 0.7945, 0.0611, 0.9272], ["O", 0.8036, 0.3325, 0.9164], ["Ta", 0.5337, 0.0814, 0.8663], ["Si", 0.1001, 0.2007, 0.8454], ["O", 0.7454, 0.9299, 0.8676], ["N", 0.4399, 0.817, 0.7358], ["Ta", 0.5097, 0.9585, 0.7056], ["O", 0.8126, 0.1765, 0.6239], ["O", 0.7423, 0.865, 0.7375], ["Si", 0.9051, 0.7197, 0.7726], ["O", 0.5027, 0.4854, 0.9675], ["O", 0.5529, 0.0806, 0.9062], ["O", 0.5288, 0.2196, 0.8331], ["Ta", 0.6882, 0.1601, 0.9384], ["O", 0.058, 0.8057, 0.7881], ["O", 0.0205, 0.0367, 0.8578], ["Si", 0.6289, 0.6525, 0.7963], ["O", 0.3182, 0.9952, 0.7683], ["O", 0.311, 0.2565, 0.7693], ["O", 0.9814, 0.3357, 0.713], ["O", 0.8006, 0.761, 0.7911], ["O", 0.3584, 0.1909, 0.6235], ["O", 0.6807, 0.4568, 0.8843], ["O", 0.8332, 0.2142, 0.9689], ["Si", 0.5108, 0.4506, 0.7002], ["Si", 0.1683, 0.4742, 0.882], ["O", 0.8875, 0.5294, 0.708], ["O", 0.0247, 0.5494, 0.6247], ["Si", 0.833, 0.8335, 0.6391], ["O", 0.1921, 0.3495, 0.9648], ["O", 0.6533, 0.8142, 0.965], ["O", 0.0381, 0.5083, 0.8858], ["O", 0.8738, 0.1221, 0.7659], ["O", 0.9117, 0.1447, 0.6703], ["O", 0.3564, 0.6577, 0.9651], ["Si", 0.3015, 0.4162, 0.6586], ["O", 0.2853, 0.6038, 0.8616], ["Ta", 0.1603, 0.7056, 0.6521], ["N", 0.437, 0.3673, 0.6685], ["Ta", 0.8314, 0.4086, 0.8777], ["Ta", 0.4329, 0.1863, 0.7505], ["O", 0.3551, 0.0835, 0.8704], ["Ta", 0.7217, 0.3974, 0.8041], ["O", 0.3918, 0.5908, 0.6603], ["O", 0.6021, 0.4985, 0.8086], ["O", 0.5371, 0.0181, 0.965], ["O", 0.5099, 0.4866, 0.6207], ["O", 0.426, 0.5255, 0.7151], ["O", 0.2072, 0.3555, 0.6281], ["Ta", 0.362, 0.6965, 0.8262], ["Si", 0.8827, 0.9114, 0.8752], ["N", 0.6254, 0.3133, 0.9609], ["Ta", 0.5112, 0.6897, 0.9374], ["Si", 0.353, 0.1512, 0.8388], ["Si", 0.6602, 0.9118, 0.838], ["O", 0.9709, 0.9775, 0.6246], ["O", 0.7678, 0.0271, 0.8157], ["Si", 0.9413, 0.4313, 0.6917], ["O", 0.5088, 0.3431, 0.7249], ["N", 0.2826, 0.264, 0.8367], ["Si", 0.2267, 0.3317, 0.9313], ["O", 0.9984, 0.5132, 0.9649], ["O", 0.2668, 0.7795, 0.8076], ["O", 0.6254, 0.0358, 0.6676], ["O", 0.3474, 0.8301, 0.6729], ["O", 0.8526, 0.8278, 0.6733], ["N", 0.0486, 0.2294, 0.8119], ["O", 0.5419, 0.6394, 0.7679], ["Ta", 0.5413, 0.7199, 0.7293], ["O", 0.6779, 0.5856, 0.6991], ["O", 0.6399, 0.6409, 0.9153], ["Ta", 0.2547, 0.3359, 0.7992], ["Si", 0.0241, 0.2269, 0.6961], ["O", 0.6386, 0.335, 0.6253], ["Si", 0.4749, 0.3272, 0.9528], ["Ta", 0.9819, 0.657, 0.9459], ["O", 0.8329, 0.692, 0.6244], ["Si", 0.7826, 0.1671, 0.6578], ["O", 0.2481, 0.473, 0.9124], ["O", 0.0927, 0.5365, 0.6758], ["O", 0.9009, 0.6423, 0.9094], ["O", 0.5859, 0.2571, 0.7754], ["O", 0.4982, 0.9587, 0.6233], ["O", 0.0962, 0.3131, 0.8683], ["Si", 0.7481, 0.6231, 0.8943], ["O", 0.0555, 0.7601, 0.6776], ["O", 0.925, 0.7634, 0.7388], ["N", 0.3138, 0.5335, 0.8035], ["O", 0.8085, 0.3198, 0.6711], ["Si", 0.8765, 0.1724, 0.7979], ["O", 0.0843, 0.1892, 0.9208], ["O", 0.5725, 0.8056, 0.6893], ["N", 0.5047, 0.9101, 0.8463], ["Si", 0.937, 0.0477, 0.9319], ["O", 0.8414, 0.6659, 0.9667], ["O", 0.8388, 0.5457, 0.7781], ["O", 0.166, 0.8393, 0.6233]]}, "structure_after_r2scan": {"lattice_angstrom": [[9.228, 5.328, 0.0], [-9.228, 5.328, 0.0], [0.0, 0.0, 46.53]], "sites_fractional": [["Si", 0.0041, 0.5085, 0.5903], ["Si", 0.1658, 0.8353, 0.5883], ["Si", 0.9953, 0.997, 0.5895], ["Si", 0.1744, 0.3376, 0.5922], ["Si", 0.3296, 0.6701, 0.5873], ["Si", 0.3356, 0.1669, 0.5882], ["Si", 0.5022, 0.5005, 0.5859], ["Si", 0.6657, 0.8318, 0.5887], ["Si", 0.4986, 0.9922, 0.5893], ["Si", 0.6625, 0.3323, 0.5891], ["Si", 0.8328, 0.6676, 0.5886], ["Si", 0.83, 0.1678, 0.589], ["C", 0.1654, 0.6693, 0.5741], ["C", 0.3345, 0.0, 0.5758], ["C", 0.1653, 0.1663, 0.5775], ["C", 0.3333, 0.5023, 0.5758], ["C", 0.5004, 0.8301, 0.5742], ["C", 0.4994, 0.3324, 0.5734], ["C", 0.6682, 0.6679, 0.5744], ["C", 0.832, 0.0017, 0.5756], ["C", 0.6633, 0.166, 0.5759], ["C", 0.8323, 0.4992, 0.5768], ["C", 0.9993, 0.834, 0.575], ["C", 0.0036, 0.3366, 0.5784], ["Si", 0.1662, 0.6671, 0.5344], ["Si", 0.3338, 1.0, 0.5351], ["Si", 0.1659, 0.1666, 0.5358], ["Si", 0.3327, 0.5002, 0.535], ["Si", 0.5004, 0.8326, 0.5344], ["Si", 0.5001, 0.3326, 0.534], ["Si", 0.6671, 0.6673, 0.5344], ["Si", 0.8328, 0.0001, 0.5351], ["Si", 0.6654, 0.1664, 0.5352], ["Si", 0.8331, 0.4997, 0.5355], ["Si", 0.9999, 0.8334, 0.5349], ["Si", 0.0014, 0.3342, 0.5362], ["C", 0.1667, 0.5, 0.5214], ["C", 0.3333, 0.8333, 0.5214], ["C", 0.1667, 1.0, 0.5214], ["C", 0.3333, 0.3333, 0.5214], ["C", 0.5, 0.6667, 0.5214], ["C", 0.5, 0.1667, 0.5214], ["C", 0.6667, 0.5, 0.5214], ["C", 0.8333, 0.8333, 0.5214], ["C", 0.6667, 1.0, 0.5214], ["C", 0.8333, 0.3333, 0.5214], ["C", 0.0, 0.6667, 0.5214], ["C", 0.0, 0.1667, 0.5214], ["Si", 0.1667, 0.5, 0.4807], ["Si", 0.3333, 0.8333, 0.4807], ["Si", 0.1667, 1.0, 0.4807], ["Si", 0.3333, 0.3333, 0.4807], ["Si", 0.5, 0.6667, 0.4807], ["Si", 0.5, 0.1667, 0.4807], ["Si", 0.6667, 0.5, 0.4807], ["Si", 0.8333, 0.8333, 0.4807], ["Si", 0.6667, 1.0, 0.4807], ["Si", 0.8333, 0.3333, 0.4807], ["Si", 0.0, 0.6667, 0.4807], ["Si", 0.0, 0.1667, 0.4807], ["C", 0.1667, 0.6667, 0.4672], ["C", 0.3333, 0.0, 0.4672], ["C", 0.1667, 0.1667, 0.4672], ["C", 0.3333, 0.5, 0.4672], ["C", 0.5, 0.8333, 0.4672], ["C", 0.5, 0.3333, 0.4672], ["C", 0.6667, 0.6667, 0.4672], ["C", 0.8333, 0.0, 0.4672], ["C", 0.6667, 0.1667, 0.4672], ["C", 0.8333, 0.5, 0.4672], ["C", 0.0, 0.8333, 0.4672], ["C", 0.0, 0.3333, 0.4672], ["Si", 0.1667, 0.6667, 0.4266], ["Si", 0.3333, 0.0, 0.4266], ["Si", 0.1667, 0.1667, 0.4266], ["Si", 0.3333, 0.5, 0.4266], ["Si", 0.5, 0.8333, 0.4266], ["Si", 0.5, 0.3333, 0.4266], ["Si", 0.6667, 0.6667, 0.4266], ["Si", 0.8333, 0.0, 0.4266], ["Si", 0.6667, 0.1667, 0.4266], ["Si", 0.8333, 0.5, 0.4266], ["Si", 0.0, 0.8333, 0.4266], ["Si", 0.0, 0.3333, 0.4266], ["C", 1.0, 0.5, 0.4132], ["C", 0.1667, 0.8333, 0.4132], ["C", 0.0, 0.0, 0.4132], ["C", 0.1667, 0.3333, 0.4132], ["C", 0.3333, 0.6667, 0.4132], ["C", 0.3333, 0.1667, 0.4132], ["C", 0.5, 0.5, 0.4132], ["C", 0.6667, 0.8333, 0.4132], ["C", 0.5, 1.0, 0.4132], ["C", 0.6667, 0.3333, 0.4132], ["C", 0.8333, 0.6667, 0.4132], ["C", 0.8333, 0.1667, 0.4132], ["Si", 1.0, 0.5, 0.3725], ["Si", 0.1667, 0.8333, 0.3725], ["Si", 0.0, 0.0, 0.3725], ["Si", 0.1667, 0.3333, 0.3725], ["Si", 0.3333, 0.6667, 0.3725], ["Si", 0.3333, 0.1667, 0.3725], ["Si", 0.5, 0.5, 0.3725], ["Si", 0.6667, 0.8333, 0.3725], ["Si", 0.5, 1.0, 0.3725], ["Si", 0.6667, 0.3333, 0.3725], ["Si", 0.8333, 0.6667, 0.3725], ["Si", 0.8333, 0.1667, 0.3725], ["C", 0.1667, 0.6667, 0.359], ["C", 0.3333, 0.0, 0.359], ["C", 0.1667, 0.1667, 0.359], ["C", 0.3333, 0.5, 0.359], ["C", 0.5, 0.8333, 0.359], ["C", 0.5, 0.3333, 0.359], ["C", 0.6667, 0.6667, 0.359], ["C", 0.8333, 0.0, 0.359], ["C", 0.6667, 0.1667, 0.359], ["C", 0.8333, 0.5, 0.359], ["C", 0.0, 0.8333, 0.359], ["C", 0.0, 0.3333, 0.359], ["H", 0.1667, 0.6667, 0.336], ["H", 0.3333, 0.0, 0.336], ["H", 0.1667, 0.1667, 0.336], ["H", 0.3333, 0.5, 0.336], ["H", 0.5, 0.8333, 0.336], ["H", 0.5, 0.3333, 0.336], ["H", 0.6667, 0.6667, 0.336], ["H", 0.8333, 0.0, 0.336], ["H", 0.6667, 0.1667, 0.336], ["H", 0.8333, 0.5, 0.336], ["H", 0.0, 0.8333, 0.336], ["H", 0.0, 0.3333, 0.336], ["Si", 0.9999, 0.4982, 0.0009], ["Si", 0.1668, 0.8335, 0.9997], ["Si", 0.9945, 0.0014, 0.9989], ["Si", 0.1718, 0.3349, 0.9994], ["Si", 0.3389, 0.6647, 0.9991], ["Si", 0.331, 0.165, 0.0018], ["Si", 0.5004, 0.4972, 0.0027], ["Si", 0.6654, 0.8325, 1.0], ["Si", 0.5062, 0.0017, 0.9991], ["Si", 0.6586, 0.3269, 0.9977], ["Si", 0.8321, 0.6652, 0.0025], ["Si", 0.8327, 0.1727, 0.0017], ["C", 0.1692, 0.6667, 0.0122], ["C", 0.3342, 0.998, 0.0123], ["C", 0.1629, 0.1644, 0.0131], ["C", 0.3345, 0.4992, 0.0142], ["C", 0.5001, 0.8329, 0.0133], ["C", 0.4988, 0.3311, 0.0149], ["C", 0.667, 0.6668, 0.0141], ["C", 0.8307, 0.0011, 0.013], ["C", 0.6651, 0.1681, 0.0145], ["C", 0.8306, 0.4958, 0.013], ["C", 0.0001, 0.8356, 0.013], ["C", 0.0055, 0.3357, 0.0135], ["Si", 0.1677, 0.6668, 0.0537], ["Si", 0.3337, 0.9992, 0.0538], ["Si", 0.1654, 0.1663, 0.054], ["Si", 0.3331, 0.4996, 0.0544], ["Si", 0.5001, 0.8334, 0.0538], ["Si", 0.5003, 0.3327, 0.0547], ["Si", 0.6666, 0.6668, 0.0546], ["Si", 0.8324, 1.0, 0.0539], ["Si", 0.6658, 0.1671, 0.0543], ["Si", 0.8319, 0.4979, 0.054], ["Si", 0.0004, 0.8344, 0.054], ["Si", 0.0015, 0.3341, 0.0542], ["C", 0.1667, 0.5, 0.0675], ["C", 0.3333, 0.8333, 0.0675], ["C", 0.1667, 1.0, 0.0675], ["C", 0.3333, 0.3333, 0.0675], ["C", 0.5, 0.6667, 0.0675], ["C", 0.5, 0.1667, 0.0675], ["C", 0.6667, 0.5, 0.0675], ["C", 0.8333, 0.8333, 0.0675], ["C", 0.6667, 1.0, 0.0675], ["C", 0.8333, 0.3333, 0.0675], ["C", 0.0, 0.6667, 0.0675], ["C", 0.0, 0.1667, 0.0675], ["Si", 0.1667, 0.5, 0.1082], ["Si", 0.3333, 0.8333, 0.1082], ["Si", 0.1667, 1.0, 0.1082], ["Si", 0.3333, 0.3333, 0.1082], ["Si", 0.5, 0.6667, 0.1082], ["Si", 0.5, 0.1667, 0.1082], ["Si", 0.6667, 0.5, 0.1082], ["Si", 0.8333, 0.8333, 0.1082], ["Si", 0.6667, 1.0, 0.1082], ["Si", 0.8333, 0.3333, 0.1082], ["Si", 0.0, 0.6667, 0.1082], ["Si", 0.0, 0.1667, 0.1082], ["C", 0.1667, 0.6667, 0.1218], ["C", 0.3333, 0.0, 0.1218], ["C", 0.1667, 0.1667, 0.1218], ["C", 0.3333, 0.5, 0.1218], ["C", 0.5, 0.8333, 0.1218], ["C", 0.5, 0.3333, 0.1218], ["C", 0.6667, 0.6667, 0.1218], ["C", 0.8333, 0.0, 0.1218], ["C", 0.6667, 0.1667, 0.1218], ["C", 0.8333, 0.5, 0.1218], ["C", 0.0, 0.8333, 0.1218], ["C", 0.0, 0.3333, 0.1218], ["Si", 0.1667, 0.6667, 0.1623], ["Si", 0.3333, 0.0, 0.1623], ["Si", 0.1667, 0.1667, 0.1623], ["Si", 0.3333, 0.5, 0.1623], ["Si", 0.5, 0.8333, 0.1623], ["Si", 0.5, 0.3333, 0.1623], ["Si", 0.6667, 0.6667, 0.1623], ["Si", 0.8333, 0.0, 0.1623], ["Si", 0.6667, 0.1667, 0.1623], ["Si", 0.8333, 0.5, 0.1623], ["Si", 0.0, 0.8333, 0.1623], ["Si", 0.0, 0.3333, 0.1623], ["C", 1.0, 0.5, 0.1758], ["C", 0.1667, 0.8333, 0.1758], ["C", 0.0, 0.0, 0.1758], ["C", 0.1667, 0.3333, 0.1758], ["C", 0.3333, 0.6667, 0.1758], ["C", 0.3333, 0.1667, 0.1758], ["C", 0.5, 0.5, 0.1758], ["C", 0.6667, 0.8333, 0.1758], ["C", 0.5, 1.0, 0.1758], ["C", 0.6667, 0.3333, 0.1758], ["C", 0.8333, 0.6667, 0.1758], ["C", 0.8333, 0.1667, 0.1758], ["Si", 1.0, 0.5, 0.2165], ["Si", 0.1667, 0.8333, 0.2165], ["Si", 0.0, 0.0, 0.2165], ["Si", 0.1667, 0.3333, 0.2165], ["Si", 0.3333, 0.6667, 0.2165], ["Si", 0.3333, 0.1667, 0.2165], ["Si", 0.5, 0.5, 0.2165], ["Si", 0.6667, 0.8333, 0.2165], ["Si", 0.5, 1.0, 0.2165], ["Si", 0.6667, 0.3333, 0.2165], ["Si", 0.8333, 0.6667, 0.2165], ["Si", 0.8333, 0.1667, 0.2165], ["C", 0.1667, 0.6667, 0.23], ["C", 0.3333, 0.0, 0.23], ["C", 0.1667, 0.1667, 0.23], ["C", 0.3333, 0.5, 0.23], ["C", 0.5, 0.8333, 0.23], ["C", 0.5, 0.3333, 0.23], ["C", 0.6667, 0.6667, 0.23], ["C", 0.8333, 0.0, 0.23], ["C", 0.6667, 0.1667, 0.23], ["C", 0.8333, 0.5, 0.23], ["C", 0.0, 0.8333, 0.23], ["C", 0.0, 0.3333, 0.23], ["H", 0.1667, 0.6667, 0.253], ["H", 0.3333, 0.0, 0.253], ["H", 0.1667, 0.1667, 0.253], ["H", 0.3333, 0.5, 0.253], ["H", 0.5, 0.8333, 0.253], ["H", 0.5, 0.3333, 0.253], ["H", 0.6667, 0.6667, 0.253], ["H", 0.8333, 0.0, 0.253], ["H", 0.6667, 0.1667, 0.253], ["H", 0.8333, 0.5, 0.253], ["H", 0.0, 0.8333, 0.253], ["H", 0.0, 0.3333, 0.253], ["O", 0.8303, 0.7276, 0.8686], ["Si", 0.4953, 0.3379, 0.6358], ["O", 0.7109, 0.0597, 0.7211], ["Si", 0.2303, 0.874, 0.7924], ["O", 0.8163, 0.2581, 0.7998], ["O", 0.1844, 0.3165, 0.6828], ["O", 0.74, 0.1981, 0.863], ["O", 0.5873, 0.7218, 0.8215], ["O", 0.4379, 0.0612, 0.7159], ["O", 0.3833, 0.3348, 0.9249], ["O", 0.319, 0.6884, 0.6225], ["O", 0.1459, 0.8197, 0.9634], ["O", 0.8253, 0.4496, 0.8368], ["O", 0.337, 0.1819, 0.967], ["Ta", 0.8804, 0.6976, 0.7006], ["O", 0.977, 0.001, 0.9637], ["O", 0.2556, 0.9864, 0.8179], ["Ta", 0.4971, 0.7982, 0.6485], ["N", 0.6693, 0.8192, 0.6268], ["Si", 0.8313, 0.0226, 0.7339], ["O", 0.4945, 0.7798, 0.9116], ["O", 0.9909, 0.0947, 0.7184], ["O", 0.9236, 0.9122, 0.9097], ["O", 0.7986, 0.0532, 0.9263], ["O", 0.7974, 0.3166, 0.9151], ["Ta", 0.5358, 0.0588, 0.866], ["Si", 0.1051, 0.1818, 0.8445], ["O", 0.7493, 0.9114, 0.8674], ["N", 0.4535, 0.8044, 0.7361], ["Ta", 0.5164, 0.9416, 0.7057], ["O", 0.8103, 0.1656, 0.6233], ["O", 0.7567, 0.8481, 0.7338], ["Si", 0.9102, 0.6923, 0.7731], ["O", 0.5047, 0.4841, 0.9671], ["O", 0.5535, 0.0592, 0.9061], ["O", 0.5318, 0.1973, 0.8316], ["Ta", 0.689, 0.1493, 0.9379], ["O", 0.0607, 0.7638, 0.7898], ["O", 0.0249, 0.0188, 0.8574], ["Si", 0.6342, 0.6306, 0.7956], ["O", 0.3014, 0.9699, 0.7646], ["O", 0.3017, 0.233, 0.7667], ["O", 0.9761, 0.3276, 0.7119], ["O", 0.8076, 0.7357, 0.7917], ["O", 0.3587, 0.1887, 0.6231], ["O", 0.6845, 0.4474, 0.8831], ["O", 0.8344, 0.2068, 0.9681], ["Si", 0.5042, 0.439, 0.7006], ["Si", 0.168, 0.4577, 0.8801], ["O", 0.869, 0.5148, 0.705], ["O", 0.0249, 0.5475, 0.6244], ["Si", 0.8288, 0.8248, 0.6386], ["O", 0.1901, 0.3461, 0.9643], ["O", 0.6601, 0.8162, 0.9647], ["O", 0.0335, 0.4868, 0.8822], ["O", 0.8777, 0.0958, 0.7654], ["O", 0.9123, 0.1355, 0.6697], ["O", 0.3618, 0.6563, 0.9645], ["Si", 0.3007, 0.4121, 0.6577], ["O", 0.2849, 0.5855, 0.8596], ["Ta", 0.1579, 0.701, 0.6519], ["N", 0.438, 0.3645, 0.6681], ["Ta", 0.8287, 0.391, 0.8758], ["Ta", 0.4262, 0.1631, 0.748], ["O", 0.3561, 0.0593, 0.8688], ["Ta", 0.7142, 0.3663, 0.8023], ["O", 0.3888, 0.5858, 0.6598], ["O", 0.5984, 0.4719, 0.807], ["O", 0.5344, 0.0126, 0.9647], ["O", 0.5075, 0.4826, 0.6204], ["O", 0.414, 0.5086, 0.7154], ["O", 0.2058, 0.3517, 0.6274], ["Ta", 0.3685, 0.6742, 0.8241], ["Si", 0.8883, 0.8972, 0.8756], ["N", 0.6252, 0.3089, 0.9604], ["Ta", 0.5197, 0.6834, 0.9382], ["Si", 0.3554, 0.1266, 0.8372], ["Si", 0.6637, 0.8897, 0.8377], ["O", 0.966, 0.9697, 0.6244], ["O", 0.7711, 0.001, 0.8149], ["Si", 0.9338, 0.4212, 0.6904], ["O", 0.5025, 0.3259, 0.7239], ["N", 0.2837, 0.2377, 0.8346], ["Si", 0.2255, 0.3253, 0.9312], ["O", 0.9972, 0.5117, 0.9646], ["O", 0.2931, 0.7683, 0.8028], ["O", 0.626, 0.0218, 0.667], ["O", 0.3465, 0.8212, 0.673], ["O", 0.8442, 0.8139, 0.6729], ["N", 0.0498, 0.21, 0.8112], ["O", 0.5553, 0.6261, 0.7665], ["Ta", 0.549, 0.7026, 0.7278], ["O", 0.6678, 0.5834, 0.7025], ["O", 0.6479, 0.6308, 0.916], ["Ta", 0.2541, 0.3108, 0.7975], ["Si", 0.0246, 0.2222, 0.6953], ["O", 0.639, 0.3332, 0.6248], ["Si", 0.4764, 0.3245, 0.9526], ["Ta", 0.986, 0.6594, 0.9464], ["O", 0.8298, 0.6851, 0.6237], ["Si", 0.7822, 0.1552, 0.657], ["O", 0.2403, 0.4609, 0.9115], ["O", 0.0866, 0.5297, 0.6754], ["O", 0.9074, 0.6305, 0.9095], ["O", 0.5776, 0.229, 0.7735], ["O", 0.4963, 0.954, 0.6228], ["O", 0.1052, 0.2964, 0.8672], ["Si", 0.754, 0.611, 0.8947], ["O", 0.0489, 0.7516, 0.6779], ["O", 0.9372, 0.7454, 0.74], ["N", 0.318, 0.5102, 0.8022], ["O", 0.8045, 0.3069, 0.6697], ["Si", 0.8772, 0.1472, 0.7972], ["O", 0.0882, 0.1787, 0.9204], ["O", 0.5718, 0.7934, 0.6885], ["N", 0.5099, 0.8905, 0.8454], ["Si", 0.9402, 0.0391, 0.9318], ["O", 0.8419, 0.664, 0.9663], ["O", 0.8334, 0.5152, 0.7766], ["O", 0.1658, 0.8354, 0.6234]]}, "definitions": "The barrier for holes is the channel's valence edge less the insulator's, and that for electrons is the insulator's conduction edge less the channel's. By our own rule, the glass's valence edge passes over one filled level for every 20 anions, which in oxides usually puts it 0.2 to 0.7 eV under the highest, and with nitrogen can put it further. Its conduction edge passes over up to as many empty levels that are spread over fewer than ten atoms.", "run_times": ["r²SCAN and HSE06 on the channel's crystal (8 atoms): 8 s on 16 vCPUs (Intel Xeon).", "melt, quench and vibrations of the glass with PET-MAD, 6 runs (108 atoms): 1,920 to 2,164 s each on 4 vCPUs (AMD EPYC).", "r²SCAN relaxation of the glass in the DFT code, 6 runs (108 atoms): 183 to 544 s each on 16 vCPUs (AMD EPYC, Intel Xeon).", "levels of the glass in the DFT code, once with HSE06 and twice with dielectric-dependent PBE0, 6 runs (108 atoms): 189 to 518 s each on 16 vCPUs (AMD EPYC, Intel Xeon).", "melt and quench of the insulator on the channel with PET-MAD, 10 runs (288 atoms): 819 to 2,105 s each on 16 vCPUs (AMD EPYC, Intel Xeon).", "r²SCAN relaxation of the stack in the DFT code, 10 runs (384 atoms): 202 to 443 s each on 16 vCPUs (AMD EPYC, Intel Xeon)."]}